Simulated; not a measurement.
{"formula": "BaSrP2O7", "space_group": "Pnma", "property": "band gap under pressure", "method": {"name": "r²SCAN, from cells of slightly less and more volume with the shape and atoms relaxed, at 0 K", "program": "dft", "known_error": "In our tests of r²SCAN on nine mostly stiff crystals without moments, the gap's dE/d ln V was on average 1.0 eV from the measured one and its dE/dP 7 meV per GPa, though a soft crystal's error per GPa can be many times that."}, "notes": ["The remaining notes are on the crystal's structure and ground state.", "The gap in r²SCAN is typically 20 to 30% too narrow, by our tests."], "values": {"gap_slope_with_pressure_meV_per_GPa": 58.1, "gap_slope_with_log_volume_eV": -3.56, "least_direct_gap_slope_with_log_volume_eV": -3.56, "hydrostatic_bulk_modulus_GPa": 61.2}, "structure": {"cell": {"a": 9.104, "b": 5.592, "c": 13.399}, "sites": [["Ba", "4c", 0.1571, 0.25, 0.2406], ["Sr", "4c", 0.1321, 0.25, 0.9115], ["P", "4c", 0.044, 0.25, 0.6787], ["P", "4c", 0.2884, 0.25, 0.5333], ["O", "4c", 0.1204, 0.25, 0.5699], ["O", "4c", 0.2826, 0.25, 0.4203], ["O", "4c", 0.3806, 0.25, 0.8419], ["O", "8d", 0.0932, 0.0275, 0.7353], ["O", "8d", 0.1354, 0.5254, 0.0724]], "relaxed_in": "r²SCAN", "starting_structure": "a guess, made by putting other elements into another crystal's structure, and relaxing or resizing it with learned potentials"}, "ground_state": {"method": "r²SCAN", "program": "dft", "energy_above_hull_meV_per_atom": 0, "band_gap_eV": 5.89, "magnetic_order": "none"}, "notes_on_the_results": {"notes": ["With 2% less and more volume (steps of 0.02 in ln V), and the shape and atoms relaxed, the pressure changes by +1.26 and −1.19 GPa, which is a bulk modulus of 61.2 GPa. Each 1% of volume changes a by 0.23%, b by 0.36% and c by 0.40%.", "The r²SCAN gap changes by +72 meV when squeezed and by −71 meV when stretched, so dE/d ln V is −3.56 eV and dE/dP is 58.1 meV per GPa.", "The gap stays direct, so the least direct gap has nearly the same slope."]}, "run_times": {"this_property": ["r²SCAN relaxation in a fixed cell, 8 runs (44 atoms, 60 k-points): from 27 s (6 steps) to 3.0 min (7 steps) on 16 vCPUs, summing to 8.4 min.", "r²SCAN single point with band energies, 3 runs (44 atoms, 16 k-points, bands at 27 k-points): 24 to 54 s each on 16 vCPUs (Intel Xeon), summing to 1.7 min.", "Together these used 2.7 vCPU-hours."]}}